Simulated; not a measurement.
{"step": "NH2* + O* → NH* + OH*", "face": "Mo₅Si₃(110)", "about": "Part of a network of reactions for the thermal atomic layer deposition of Mo5Si3 on itself. The slab was cut from the crystal at rev-vdW-DF2's lattice (a = 9.661, c = 4.905 Å), and is 6.8 Å thick, with its lowest 39% of atoms held and Si outermost. In rev-vdW-DF2 it had the lowest surface energy of 18 endings of 3 low-index faces that aren't polar, each in its smallest cell, at chemical potentials midway between those of the film's equilibria with its two neighbouring solids. In rev-vdW-DF2's tests of this slab with Cl, CO and an adatom, a finer k-mesh than the energies' moved an energy of adsorption by up to 0.01 eV (0.7%), a wider cell (where the site was the same) by 0.010 eV (0.5%), and more held layers by 0.11 eV (5.8%), where the percentages are of those energies' mean size.", "method": "Plane-wave PAW DFT in our DFT code. rev-vdW-DF2 made the structures and vibrations, from starts that learned potentials proposed, and r²SCAN+rVV10, optB88-vdW and RPBE are single points on those structures. optB88-vdW is close kin to rev-vdW-DF2, so their agreement shows little, and RPBE has no dispersion, so it binds large fragments too weakly. A star marks what is adsorbed. Each fragment is alone in its cell on a clean face, where a film that grows is crowded and rough. Energies are electronic, with no zero-point energy unless they say so. The slab is Mo30Si24, with its lowest 21 atoms held, in a cell of 1.01 nm² by 22.5 Å, with a dipole correction. Its k-mesh is 2×2 shifted for structures and 3×3 for energies, which are extrapolated from a Gaussian smearing of 0.2 eV. Each energy had a search for lower electronic states. rev-vdW-DF2's also tested for a magnet, and the other methods have spin only where it found one. Wavenumbers are with the slab held still, so by the reduced mass the stretch of a bond to one of its atoms is too low, by up to about half where that atom is much the lighter. Reactants and products are each at their lowest found, and apart, from runs that aren't among those timed here. Atoms count as bonded within 1.22 times the sum of their covalent radii plus 0.1 Å, and hollows of different stacking aren't told apart.", "search": "The learned potential PET-MAD began 18 scans and 40 guesses with the bonds half made, and refined the lowest, which it also tried at 24 other places. Another learned potential climbed from 32 copies of the lowest tops. DFT tried 4 of the lowest paths, and a lower one may exist. Moves between sites and conformers are taken to be faster than the step. One calculator jumped between all these structures, which is the likely cause of any warning on its trajectory's energy.", "known_errors": ["Against 15 barriers of small molecules on Ru, Rh, Ir and NiAl, derived from measurements (three are those of functionals that match molecular beams, one of them RPBE), the mean absolute error was 0.41 eV (46% of the mean size) in rev-vdW-DF2, 0.50 (55%) in r²SCAN+rVV10, 0.35 (39%) in optB88-vdW and 0.16 (18%) in RPBE. On average rev-vdW-DF2 put the 7 from the gas 0.56 eV (77%) too low, the 5 splittings on the surface 0.29 eV (31%) too low and the 3 recombinations 0.28 eV (22%) too high. In rev-vdW-DF2, 29 differences between them of over 0.2 eV (0.87 on average) were 58% off, and 86% had the right sign. So rev-vdW-DF2 missed our pass mark (0.2 eV and 25%, with differences under 50% off and 85% right in sign). RPBE met it. Trends between faces are barely tested. No measured case had a halogen, a precursor or a large ligand, or was on Mo or a silicide.", "A random 162 steps were searched again on PET-MAD alone, about three times as hard and from another seed. In rev-vdW-DF2 its top was over 0.1 eV lower (about 14% of a typical barrier) in 24, and that much higher in 11. Only 10 of the lower ones were converged saddles that lead to the products, and those were at most 0.5 eV lower.", "As a test of the program alone, VASP made r²SCAN+rVV10 single points on the same structures for 1099 steps of smaller fragments without spin. Its barriers differed from our DFT code's by a mean 0.004 eV (0.6% of their mean size), and by at most 0.03."], "outcome": "The top is a saddle that was converged on DFT's forces, with a negative curvature along its mode. DFT relaxations from its two sides gave the structures before and after it. Those could stop at 0.05 eV/Å, so either may be a shelf and no true minimum.", "top_above_the_reactants_eV": {"rev-vdW-DF2": 1.89, "r²SCAN+rVV10": 1.96, "optB88-vdW": 1.93, "RPBE": 1.85, "range": "0.11 eV, 6% of their mean size (0.07 eV without RPBE)"}, "reaction_energy_eV": {"rev-vdW-DF2": 0.51, "r²SCAN+rVV10": 0.52, "optB88-vdW": 0.54, "RPBE": 0.52, "range": "0.03 eV, 6% of their mean size (0.03 eV without RPBE)", "signs": "agree"}, "rates": {"about": "By transition-state theory, at kT/h over the highest in free energy of the top and the two sides, with no tunnelling, diffusion or count of equivalent paths. Where two fragments meet, a constant is per site, and is to be multiplied by both coverages. The adsorbate's atoms vibrate harmonically on a rigid slab, with imaginary modes and those under 50 cm⁻¹ raised to that, which understates the entropy of what is loosely bound.", "°C": [200, 300, 400], "forward": {"rev-vdW-DF2_zero_point_change_to_the_top_eV": -0.15, "rev-vdW-DF2_prefactor_over_the_top_at_300_°C_per_s": "7.4e+12", "log10_rate_constant_per_s": {"rev-vdW-DF2": [-5.7, -2.4, -0.1], "r²SCAN+rVV10": [-6.4, -3.0, -0.6], "optB88-vdW": [-6.1, -2.8, -0.4], "RPBE": [-5.2, -2.0, 0.2], "range": [1.2, 1.0, 0.8], "range_without_RPBE": [0.7, 0.6, 0.5]}}, "backward": {"rev-vdW-DF2_zero_point_change_to_the_top_eV": -0.12, "rev-vdW-DF2_prefactor_over_the_top_at_300_°C_per_s": "5.8e+12", "log10_rate_constant_per_s": {"rev-vdW-DF2": [-0.6, 1.7, 3.4], "r²SCAN+rVV10": [-1.3, 1.2, 2.9], "optB88-vdW": [-0.8, 1.6, 3.2], "RPBE": [-0.1, 2.2, 3.8], "range": [1.2, 1.0, 0.9], "range_without_RPBE": [0.7, 0.5, 0.5]}}}, "in_rev-vdW-DF2": {"apart": {"NH2*": "N to 2 Mo", "O*": "O to 2 Mo and 1 Si", "NH*": "N to 2 Mo and 1 Si", "OH*": "O to 2 Mo"}, "along_the_path": {"before": {"eV_against_the_top_on_the_structures_mesh": -1.21, "parting_N1–H2_Å": 1.03, "forming_H2–O4_Å": 2.95, "bonded": "N to 2 Si; O to 2 Mo and 1 Si"}, "top": {"eV_against_the_top_on_the_structures_mesh": 0.0, "parting_N1–H2_Å": 1.48, "forming_H2–O4_Å": 1.15, "bonded": "N to 2 Si; O to 1 Mo and 1 Si"}, "after": {"eV_against_the_top_on_the_structures_mesh": -0.65, "parting_N1–H2_Å": 4.37, "forming_H2–O4_Å": 0.98, "bonded": "N to 1 Mo and 2 Si; O to 2 Mo and 1 Si"}}, "at_the_top": {"bonds_to_the_slab_Å": {"N1–Si(s)": [1.83, 1.89], "O4–Si(s)": [1.76], "O4–Mo(s)": [2.29]}, "own_bonds_Å": {"N1–H3": 1.03, "H2–O4": 1.15}, "bader_charge_e": -2.19, "bader_charges_e": {"N1": -1.73, "H2": 0.56, "H3": 0.37, "O4": -1.38}, "work_function_eV": {"clean": 4.92, "with_it": 4.54}, "d_band_centre_of_the_bonded_atoms_when_clean_eV": -0.32, "largest_move_of_a_slab_atom_Å": 0.2, "wavenumbers_cm-1": "753i 223 294 351 518 560 704 788 877 1273 1413 3357", "structure_Å": "N1 0.00 0.00 1.25; H2 -1.27 -0.72 0.99; H3 0.22 0.28 2.21; O4 -2.17 -1.11 0.41; Si(s) 1.40 -0.45 0.06; Si(s) -0.25 1.29 -0.03; Si(s) -1.54 -2.14 -0.86; Mo(s) -2.59 0.61 -1.05"}}, "run_times": ["a search for a fragment's poses with the learned potential PET-MAD (57 atoms): 70 s on 16 vCPUs (AMD EPYC).", "a search for a step's saddles with the learned potential PET-MAD (58 atoms): 1,058 s on 16 vCPUs (Intel Xeon).", "rev-vdW-DF2 search for a saddle and its ends in our DFT code, with the learned potential PET-MAD choosing the steps, 2 runs (58 atoms): 308 to 914 s each on 16 vCPUs (Intel Xeon).", "rev-vdW-DF2 relaxation of a slab in our DFT code (54 atoms): 20 s on 16 vCPUs (AMD EPYC).", "rev-vdW-DF2 single point on a slab in our DFT code, with a search for lower electronic states, 3 runs (54 to 58 atoms): 14 to 519 s each on 16 vCPUs (AMD EPYC, Intel Xeon).", "r²SCAN+rVV10 single point on a slab in our DFT code, with a search for lower electronic states, 2 runs (54 to 58 atoms): 105 to 119 s each on 16 vCPUs (Intel Xeon).", "optB88-vdW single point on a slab in our DFT code, with a search for lower electronic states, 2 runs (54 to 58 atoms): 19 to 60 s each on 16 vCPUs (AMD EPYC, Intel Xeon).", "RPBE single point on a slab in our DFT code, with a search for lower electronic states, 2 runs (54 to 58 atoms): 16 to 69 s each on 16 vCPUs (AMD EPYC, Intel Xeon).", "searches for saddles and their ends with a learned potential, and not DFT (58 atoms): 36 s on one shared H100.", "rev-vdW-DF2 force constants of an adsorbate by finite differences in our DFT code (58 atoms): 301 s on 16 vCPUs (AMD EPYC)."]}